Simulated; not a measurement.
{"formula": "Ti2Te3", "space_group": "R-3", "property": "magnetic moments under pressure", "method": {"name": "r²SCAN+rVV10, from cells of slightly less and more volume with the shape and atoms relaxed, at 0 K", "program": "dft", "known_error": "In our tests of r²SCAN on three strongly magnetic metals, the net moment's fall with pressure was within 12% of the measured one in two of them, but three times too small in YFe₂, and in 29 crystals whose d ln m/d ln V was 1 or more, another meta-GGA found no magnetic order in half, and typically differed by a factor of two in the rest."}, "notes": ["The values leave out spin–orbit coupling.", "The remaining notes are on the crystal's structure and ground state.", "r²SCAN+rVV10 can give a metal moments that are too large, or that the real one lacks, and can choose the wrong order."], "caution": "Some of these results are doubtful; see the notes after them.", "structure": {"cell": {"a": 6.793, "c": 18.864}, "sites": [["Ti", "3a", 0, 0, 0], ["Ti", "3b", 0, 0, 0.5], ["Ti", "6c", 0, 0, 0.1602], ["Te", "18f", 0.0033, 0.3446, 0.9202]], "relaxed_in": "r²SCAN+rVV10", "starting_structure": "a calculated one from the Materials Project"}, "values": {"log_moment_slope_with_log_volume": null, "hydrostatic_bulk_modulus_GPa": 50.4}, "ground_state": {"method": "r²SCAN+rVV10", "program": "dft", "energy_above_hull_meV_per_atom": 4, "magnetic_order": "ferromagnetic", "kind_of_order_is_decided_in_this_method": false}, "notes_on_the_results": {"notes": ["With 2% less and more volume (steps of 0.02 in ln V), and the shape and atoms relaxed, in the same magnetic order, the pressure changes by +1.03 and −0.99 GPa, which is a bulk modulus of 50.4 GPa. Each 1% of volume changes a by 0.34% and c by 0.31%.", "The integral of the spin density's size, which is 0.26 μB per atom, changes by −15.31% when squeezed and by +8.33% when stretched. Those make no single slope, as where the spin state changes. The squeezed side alone gives a d ln m/d ln V of 7.65 and the stretched side 4.16, and neither counts as a result.", "The remaining notes are on the crystal's structure and ground state.", "The magnetic order is undecided, since the lowest states are too close to rank with confidence."]}, "run_times": {"this_property": ["r²SCAN+rVV10 relaxation in a fixed cell, 7 runs (10 atoms, 432 k-points, spin-polarised): from 29 s (1 step) to 57 s (4 steps) on 16 vCPUs (AMD EPYC), summing to 4.5 min."]}}